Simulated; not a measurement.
{"formula": "K4BaP2S8", "space_group": "Ibam", "property": "relaxed structure and formation energy", "method": {"name": "r²SCAN+rVV10", "program": "dft"}, "notes": ["A learned potential took the relaxation's first steps, and DFT finished it. No distortion of lower symmetry was looked for, except any that an order of spins or orbitals brings, so the crystal may be unstable against one.", "The hull is built from a list of measured and predicted phases of these elements, in the same method. Most of those were relaxed by a learned potential and then loosely by DFT, which in a few left the potential's cell as it was.", "A label such as K1 counts that element's sites, in the structure's order.", "The formation energy is relative to bcc K, bcc Ba, black P (measured enthalpies usually start from red P or else from white P, which lies higher) and orthorhombic S₈.", "Our list of phases has no other structure of this formula, so none was compared.", "The gap in r²SCAN+rVV10 is typically 20 to 30% too narrow, by our tests."], "structure": {"cell": {"a": 8.84, "b": 18.279, "c": 9.812}, "sites": [["K", "8g", 0, 0.2469, 0.25], ["K", "8j", 0.1291, 0.4188, 0], ["Ba", "4a", 0, 0, 0.25], ["P", "8j", 0.2131, 0.1319, 0], ["S", "8j", 0.0164, 0.8883, 0], ["S", "8j", 0.2512, 0.2412, 0], ["S", "16k", 0.1909, 0.416, 0.3325]], "relaxed_in": "r²SCAN+rVV10", "before_relaxation": {"source": "a guess, made by putting other elements into another crystal's structure, and relaxing or resizing it with learned potentials", "space_group": "Ibam", "cell": {"a": 8.95, "b": 18.597, "c": 9.873}, "sites": [["K", "8g", 0, 0.2452, 0.25], ["K", "8j", 0.1273, 0.4173, 0], ["Ba", "4a", 0, 0, 0.25], ["P", "8j", 0.2122, 0.1321, 0], ["S", "8j", 0.0147, 0.8885, 0], ["S", "8j", 0.2495, 0.2398, 0], ["S", "16k", 0.1938, 0.4151, 0.333]]}}, "values": {"formation_energy_eV_per_atom": -1.297, "energy_above_hull_meV_per_atom": 0, "cohesive_energy_eV_per_atom": 3.81, "band_gap_eV": 3.22, "gap_is_direct": false, "least_direct_gap_eV": 3.24, "density_g_per_cm3": 2.56, "volume_Å3_per_atom": 26.42, "magnetic_order": "none", "dimensions_of_bonding": 3, "is_polar": false, "nearest_neighbours_Å": {"P–S": 2.03, "K–S": 3.18, "Ba–S": 3.19}, "neighbours": {"K1": "8 S at 3.30 to 3.61 Å [2 more S at 4.12 Å]", "K2": "8 S at 3.18 to 3.48 Å", "Ba": "8 S (4 at 3.19 and 4 at 3.24 Å)", "P": "4 S (1 at 2.03, 2 at 2.05 and 1 at 2.06 Å)", "S1": "1 P at 2.06 Å, 3 K (1 at 3.18 and 2 at 3.49 Å) and 2 Ba at 3.19 Å", "S2": "1 P at 2.03 Å and 5 K (2 at 3.30, 2 at 3.31 and 1 at 3.42 Å)", "S3": "1 P at 2.05 Å, 1 Ba at 3.24 Å and 4 K at 3.27 to 3.61 Å"}, "shortest_distances_of_other_pairs_Å": {"K–P": 3.74, "K–K": 3.74}, "lowest_mixture_of_other_formulas": [{"formula": "K3PS4", "space_group": "Pnma", "share_of_atoms": 0.533, "formation_energy_eV_per_atom": -1.195, "structure_is_from": "the Materials Project"}, {"formula": "KBaPS4", "space_group": "Pnma", "share_of_atoms": 0.467, "formation_energy_eV_per_atom": -1.403, "structure_is_from": "the Materials Project"}], "energy_above_that_mixture_meV_per_atom": -5}, "notes_on_the_results": {"notes": ["Through its 8 S, Ba shares edges with 2 Ba and 4 P. Through its 4 S, P shares edges with 2 Ba. That count leaves out K.", "The relaxed crystal is itself among the listed phases, one built by analogy with a form of K₄EuP₂S₈.", "No moments survive from a start with parallel spins.", "The band gap is indirect, from the zone-boundary point k = (0, 1, 0) to Γ. The least direct gap lies at the zone-boundary point k = (0, 1, 0). Here k is in the reciprocal axes of the conventional cell."], "on_the_method": {"known_error": "On compounds with a large volume per atom in our tests, it missed measured formation enthalpies by 0.06 eV per atom and volumes by 1.7% on average. Its competing phases and elements may have used any of our builds. Put on one zero, their energies agreed within 0.13 meV per atom in nine of ten, but about one magnetic run in fifty ended in another state."}}, "run_times": {"relaxation_and_ground_state": ["The learned potential PET-MAD, first guess at the structure, which DFT may not use (30 atoms): 17 s on 4 vCPUs (Intel Xeon).", "r²SCAN+rVV10 single point, 2 runs (30 atoms): 7 s (16 k-points, spin-polarised) and 10 s (48 k-points) on 16 vCPUs.", "r²SCAN+rVV10 relaxation (30 atoms, 16 k-points, 6 steps): 8 s on 16 vCPUs (AMD EPYC).", "r²SCAN+rVV10 single point with band energies, 2 runs (30 atoms, 16 k-points): 14 s (bands at 17 k-points) and 18 s (bands at 46 k-points) on 16 vCPUs (Intel Xeon).", "Together these used 16 vCPU-minutes."]}}